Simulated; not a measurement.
{"formula": "Y6GeC2Se3", "space_group": "C2/m", "property": "plasma frequency and Fermi velocity", "method": {"name": "r²SCAN", "program": "The DFT code and BoltzTraP2 26.3.1", "known_error": "In our tests on 28 metals, its plasma frequencies missed the measured ones by 13% in the median and were mostly too high, most of all in the magnets Fe and FeSn, at 1.7 and 2.6 times the measured."}, "notes": ["BoltzTraP2 interpolated the bands from 614 irreducible k-points. The sums over the Fermi surface are at 300 K, without spin–orbit coupling. The plasma frequency is Drude's, unscreened. All electrons are taken to have one mean free path λ, which isn't calculated. Correlations that make electrons heavier are left out."], "values": {"plasma_frequency_eV": 1.57, "rms_fermi_velocity_1e5_m_per_s": 4.8, "resistivity_times_mean_free_path_1e-16_ohm_m2": 98.7, "lowest_plasma_frequency_eV": 1.35, "highest_plasma_frequency_eV": 1.81, "resistivity_times_mean_free_path_along_best_axis_1e-16_ohm_m2": 73.5, "resistivity_times_mean_free_path_along_worst_axis_1e-16_ohm_m2": 146}, "structure": {"cell": {"a": 17.401, "b": 3.862, "c": 8.08, "beta": 105.11}, "sites": [["Y", "4i", 0.1684, 0, 0.1221], ["Y", "4i", 0.1792, 0, 0.5586], ["Y", "4i", 0.4827, 0, 0.7438], ["Ge", "2a", 0, 0, 0], ["C", "4i", 0.3285, 0, 0.6581], ["Se", "2c", 0, 0, 0.5], ["Se", "4i", 0.3363, 0, 0.1692]], "relaxed_in": "r²SCAN", "starting_structure": "a calculated one from the Alexandria database"}, "ground_state": {"method": "r²SCAN", "program": "dft", "energy_above_hull_meV_per_atom": 51, "magnetic_order": "none"}, "notes_on_the_results": {"notes": ["The plasma frequency is 1.81 eV along b, 1.51 at 6° from the normal to the ab plane and 1.35 at 6° from a, with a root mean square of 1.57. On their own k-mesh, these sums have 0.090 states per eV and atom at the Fermi level.", "The resistivity times λ is 73.5 × 10⁻¹⁶ Ω m² along b, 100 at 3° from c and 146 at 3° from the normal to the bc plane, with a harmonic mean of 98.7."]}, "run_times": {"this_property": ["r²SCAN single point with band energies, 5 runs (12 atoms, 200 k-points): from 15 s (bands at 239 k-points) to 31 s (bands at 614 k-points) on 16 vCPUs (AMD EPYC), summing to 1.8 min.", "BoltzTraP2, band interpolation and Boltzmann transport, 3 runs (12 atoms, 5 bands): from 3 s (86 irreducible k-points) to 4 s (614 irreducible k-points) on 4 vCPUs (AMD EPYC), summing to 10 s.", "Together these used 30 vCPU-minutes."]}}